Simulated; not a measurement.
{"formula": "LaV2Fe9", "space_group": "R-3m", "property": "electric field gradients and quadrupole couplings", "method": {"name": "r²SCAN", "program": "dft", "known_error": "In our tests on 74 crystals, none a known magnet or with a U, 83 quadrupole couplings lay typically 10% from the measured ones, but small ones can be far off, and in four salts with nearly degenerate d orbitals Fe's Mössbauer splittings were mostly 1.6 to 3 times too large."}, "notes": ["The gradients are for atoms at rest. Vzz is the tensor's principal value of largest size. A coupling is the size of eQVzz/h, for the isotope's tabulated quadrupole moment Q (Stone, IAEA, INDC(NDS)-0833, 2021). A site's number counts its element's sites in the structure's order.", "At La, Fe1, Fe2 and Fe3, a coarser mesh of k-points may change the gradient by up to a quarter, or by 0.04 × 10²¹ V/m² where it is small.", "The gradients are those of the magnetic state, whose order, uneven filling of the orbitals or slight distortion can give a site a gradient or an asymmetry that the structure's symmetry forbids. Where it makes a site's atoms differ, the largest is given. An NQR line leaves out the hyperfine field of that order, which would split it.", "The remaining notes are on the crystal's structure and ground state.", "r²SCAN puts the magnetic metals Cr, Fe and Co too low in energy beside many of their compounds, so one that has been made can seem unstable, most of all where that element is among its competing phases.", "r²SCAN can give a metal moments that are too large, or that the real one lacks, and can choose the wrong order."], "structure": {"cell": {"a": 4.983, "c": 23.734}, "sites": [["La", "3a", 0, 0, 0], ["V", "6c", 0, 0, 0.1457], ["Fe", "3b", 0, 0, 0.5], ["Fe", "6c", 0, 0, 0.3331], ["Fe", "18h", 0.1662, 0.8338, 0.2456]], "relaxed_in": "r²SCAN", "starting_structure": "a guess, made by putting other elements into a known structure and scaling its cell"}, "values": {"sites": {"La": {"Vzz_1e21_V_per_m2": -5.66, "asymmetry": 0.0, "isotope": "139La", "quadrupole_coupling_size_MHz": 28.2, "highest_NQR_line_MHz": 6.04}, "V": {"Vzz_1e21_V_per_m2": 0.26, "asymmetry": 0.0, "Vzz_axis": "along c", "isotope": "51V", "quadrupole_coupling_size_MHz": 0.331, "highest_NQR_line_MHz": 0.071}, "Fe1": {"Vzz_1e21_V_per_m2": -8.19, "asymmetry": 0.0}, "Fe2": {"Vzz_1e21_V_per_m2": -8.67, "asymmetry": 0.0}, "Fe3": {"Vzz_1e21_V_per_m2": -7.19, "asymmetry": 0.45}}}, "ground_state": {"method": "r²SCAN", "program": "dft", "energy_above_hull_meV_per_atom": 163, "magnetic_order": "ferrimagnetic"}, "notes_on_the_results": {"notes": ["By Löwdin's projections, V's d orbitals hold 3.80 electrons, and dxy + dx²−y² − (dxz + dyz)/2 − dz² is +0.02, with z along the axis of Vzz. These counts move charge from anions to cations, so they compare only between sites with like neighbours, and to about 0.03 electron. A positive imbalance makes Vzz more positive, but uneven p orbitals, which aren't counted, often outweigh it."]}, "run_times": {"this_property": ["r²SCAN single point with electric field gradients, 2 runs (12 atoms, spin-polarised): 46 s (500 k-points) and 65 s (1,323 k-points) on 16 vCPUs.", "r²SCAN single point (12 atoms, 500 k-points, spin-polarised): 37 s on 16 vCPUs (AMD EPYC).", "Together these used 39 vCPU-minutes."]}}